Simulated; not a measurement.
{"formula": "Ca2FeRuB2", "space_group": "P-4m2", "property": "orbital make-up of the electronic states", "method": {"name": "r²SCAN+rVV10, with Löwdin's projections of the states", "program": "our DFT code", "known_error": "In our tests on 61 crystals, our DFT code and VASP agreed within 0.05 eV on a centre and 1 point on a share nine times in ten, but another choice of orbitals often changes a share by 10 to 60% of itself, and typically moves a centre by 0.1 eV, or by 0.3 for an early metal's d and 0.7 for a metal's p."}, "notes": ["Our DFT code projects the states on free atoms' orbitals, made orthogonal by Löwdin's method, and our own script averages over energy, so counts and shares are approximate.", "A shell's centre is the mean energy of the middle 80% of its filled states, over all its element's atoms, and its marks are the means around their 10% and 90% points. Its count includes its share of the bonds, so a formally empty shell has one too.", "Energies are from the Fermi level, and states are counted down to −12 eV, or −17 for B 2p. A shell may have gaps between its marks, so its centre is a mean and needn't be a level. Weight in a distant band can pull a mark far out, and the centre too.", "Densities of states are of both spins, and are converged to about 5%, except beside narrow peaks and in dips. Those at the Fermi level are averaged over about 0.1 eV, so beside a steep edge they take in its tail.", "The rest of the states lies in shells that aren't named, such as most elements' outer s, or in no orbital, as between the atoms. Most metals' empty p shells aren't projected on, so their neighbours' counts and shares take in part of that weight.", "The empty d shell of Ca is projected on for the shares, and not for the counts.", "The d shell of Ca is wide enough to take in part of the neighbours' states, so its weight at the Fermi level can be too high.", "The remaining notes are on the crystal's structure and ground state.", "r²SCAN puts the magnetic metals Cr, Fe and Co too low in energy beside many of their compounds, so one that has been made can seem unstable, most of all where that element is among its competing phases.", "r²SCAN+rVV10 can give a metal moments that are too large, or that the real one lacks, and can choose the wrong order."], "structure": {"cell": {"a": 3.715, "c": 8.16}, "sites": [["Ca", "2g", 0, 0.5, 0.3001], ["Fe", "1a", 0, 0, 0], ["Ru", "1b", 0.5, 0.5, 0], ["B", "2g", 0, 0.5, 0.8871]], "relaxed_in": "r²SCAN+rVV10", "starting_structure": "a calculated one, made by putting other elements into a structure from the Materials Project or the Crystallography Open Database and relaxing it with the learned potential PET-OMat"}, "values": {"filled_shells": {"Fe 3d": {"electrons_per_atom": 6.8, "centre_eV": -2.7, "lower_mark_eV": -5.0, "upper_mark_eV": -0.9}, "Ru 4d": {"electrons_per_atom": 7.3, "centre_eV": -3.41, "lower_mark_eV": -6.3, "upper_mark_eV": -1.0}, "B 2p": {"electrons_per_atom": 2.7, "centre_eV": -3.19, "lower_mark_eV": -5.2, "upper_mark_eV": -0.9}}, "states_at_the_fermi_level_per_eV_per_atom": 0.33, "mean_states_per_eV_per_atom_in_ranges_from_the_fermi_level": {"−1.5 to 0 eV": 0.57, "−0.3 to 0 eV": 0.43, "0 to 0.3 eV": 0.43, "0 to 1.5 eV": 0.58}, "shares_at_the_fermi_level_percent": {"Fe 3d": 37, "Ca 3d": 21, "Ru 4d": 16, "B 2p": 16, "the rest": 11}, "states_at_the_fermi_level_per_eV_per_atom_of_its_element": {"Ca 3d": 0.21, "Fe 3d": 0.73, "Ru 4d": 0.31, "B 2p": 0.15}}, "ground_state": {"method": "r²SCAN+rVV10", "program": "our DFT code", "energy_above_hull_meV_per_atom": 55, "magnetic_order": "ferromagnetic"}, "notes_on_the_results": {"notes": ["Within 1.5 eV of the Fermi level the density of states, per eV and atom and averaged over about 0.1 eV, is highest (0.78) at −0.80 eV. Within 1.5 eV of the Fermi level it is lowest (0.32) at −0.05 eV."]}, "run_times": {"this_property": ["Our DFT code, r²SCAN+rVV10 single point with density of states, 2 runs (6 atoms, 500 k-points, 2,592-point k-mesh for the density of states, spin-polarised): 58 to 73 s each on 16 vCPUs (Intel Xeon).", "Of these, the runs added for the analysis of the shells (methods run: r²SCAN+rVV10) used 15 vCPU-minutes.", "Of these, the runs added for the analysis of the Fermi level (methods run: r²SCAN+rVV10) used 19 vCPU-minutes.", "A calculation may also rest on runs that weren't added for it."]}}